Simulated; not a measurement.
{"formula": "BaGa2Se4", "space_group": "Cccm", "property": "point defect", "of": {"defect": "Ba vacancy"}, "method": {"name": "HSE06 supercell at one k-point, with the atoms held where r²SCAN+rVV10 left them after a search in PBEsol, and corrected for its size", "program": "VASP 6.6.1, with our DFT code for the band gap and the permittivities, and pydefect 0.10.1 for the correction", "known_error": "This sort of defect wasn't checked systematically, but donors' levels deeper than 0.1 eV were 0.3 eV from measured ones on average, and anion vacancies' 0.5 eV; it binds localised holes less deeply than our study in r²SCAN, by up to 2 eV in the widest gaps."}, "notes": ["Charges from +4 to −2 were calculated, in a supercell of 56 atoms whose images lie 12.5 Å apart. There, at one mean-value k-point, away from Γ, VASP relaxed 32 defect structures with PBEsol, and then, with r²SCAN+rVV10, the best at each charge that the defect held. A relaxation stops, often at its first step in the second functional, once it is predicted to gain under 4 meV more in the first or 8 meV in the second, and that gain is counted. One that runs out of steps may have up to 50 meV left. The size correction (after Kumagai and Oba) uses a static permittivity of 8.0 to 10.9 by axis.", "Only the nearest neighbours are listed, so longer bonds may be left out.", "The remaining notes are on the crystal's structure and ground state.", "The gap in r²SCAN+rVV10 is typically 20 to 30% too narrow, by our tests."], "caution": "Some of these results are doubtful; see the notes after them.", "structure": {"cell": {"a": 6.269, "b": 11.285, "c": 11.334}, "sites": [["Ba", "4a", 0, 0, 0.25], ["Ga", "8l", 0.0007, 0.2573, 0], ["Se", "8k", 0.25, 0.25, 0.163], ["Se", "8l", 0.2405, 0.9131, 0]], "relaxed_in": "r²SCAN+rVV10", "starting_structure": "a calculated one from the Materials Project"}, "values": {"host_band_gap_eV": 2.81, "stable_charges": null, "transition_levels": [{"charges": "0/-2", "above_valence_band_eV": null, "below_conduction_band_eV": null}]}, "ground_state": {"method": "r²SCAN+rVV10", "program": "our DFT code", "energy_above_hull_meV_per_atom": 0, "magnetic_order": "none"}, "notes_on_the_results": {"notes": ["VASP then ran HSE06 on four of the defect's structures and on the perfect cell, with the atoms held. Those are the states that were stable in r²SCAN or might become so, and the hybrid hasn't tested any other charge. The valence-band top is the perfect cell's highest level, moved by r²SCAN's step from its k-point to the true top, and the gap of 2.8 eV is HSE06's by our DFT code.", "As the Fermi level rises through the gap, the defect's charge seems to go from 0 to −2. (0/−2) isn't settled: at a charge of −1, the study in r²SCAN, with self-interaction taken out, traps its hole, and the hybrid binds it less than that study does, and by under 0.6 eV if at all, on a structure from that study. Whatever that state's energy, the charges 0 and −2 cross 0.80 eV above the valence-band top and 2.01 eV below the conduction-band bottom. The charge of 0 may not be stable at all, since the state at a charge of −1 may lie lower. No positive state was found to be stable in the gap.", "Counting from the valence-band top, the study from r²SCAN+rVV10's energies, in the same gap, has (0/−1) unsettled at 0.45 eV; (−1/−2) at 0.89 eV. That study's energy at a charge of −1 isn't plain r²SCAN's, whose self-interaction tends to spread a carrier. The trapped hole's energy is taken from its orbital, as calculated in the same structure without that carrier.", "At a charge of −2, its 8 nearest Se (at first 3.37 Å away) move about 0.05 Å inwards, and its 4 nearest Ga (at first 4.06 Å away) move about 0.1 Å inwards. At a charge of 0, one Se atom nearby moves 1.8 Å, and then has 1 Se at 2.44 Å and 2 Ga at 2.55 to 2.66 Å.", "With self-interaction taken out, the study in r²SCAN traps a hole 0.89 eV from the valence-band top, at a charge of −1. Methods can differ by half an eV or more on such a carrier, even on one structure.", "At a charge of +1 and 0 at least one starting structure didn't settle, or rearranged the whole cell, and is left out. At a charge of 0 or above, the vacancy's holes can bond the anions around it in many ways. So further starting structures brought those anions together, or moved one towards the empty site. The most promising new structures, if any, were also relaxed in r²SCAN+rVV10, and count where it finds them clearly lower. A still lower one isn't ruled out. At a charge of +2, r²SCAN+rVV10's own state would be stable. It is left out, since this method can't put a further hole's energy on the same footing as the trapped first one's, so the defect may well turn positive.", "These further numbers aren't settled. A state at a charge of −1 isn't counted, since a carrier is bound less than in r²SCAN with its self-interaction taken out. If it is counted, then by HSE06's own states, at 0, −1 and −2, the metastable (−1/−2) lies 0.57 eV above the valence-band top. The energy of so spread a hole depends on the cell. At its one k-point, the perfect crystal's highest filled level lies 0.15 eV below the valence-band top, and the hole gains up to 0.08 eV by exchange with itself.", "HSE06 often makes so wide a gap too narrow, by a few tenths of an eV or, in the widest, by over 2 eV, so levels may lie further from one edge or both than is given, and one just inside the true gap may be missed."]}, "run_times": {"this_property": ["Our DFT code, r²SCAN single point, 2 runs (14 atoms): 8 s (24 k-points) and 24 s (108 k-points) on 4 vCPUs.", "Our DFT code, r²SCAN single point with band energies, 3 runs (14 atoms, 24 k-points): from 9 s (bands at 6 k-points) to 20 s (bands at 50 k-points) on 4 vCPUs, summing to 45 s.", "Our DFT code, HSE06 single point with band energies (14 atoms, 24 k-points, bands at 2 k-points): 2.6 min on 16 vCPUs (Intel Xeon).", "Our DFT code, r²SCAN single point with band energies (14 atoms, 75 k-points, bands at 4 k-points): 24 s on 4 vCPUs (Intel Xeon).", "Our DFT code, r²SCAN DFPT Γ-point phonons, permittivity and Born charges with their ground state (14 atoms, 48 k-points, further k-points of its own for the field's response): 2.1 min on 16 vCPUs (Intel Xeon).", "pydefect, finite-size charge corrections, 37 runs: 2 to 3 s each on 4 vCPUs, summing to 90 s.", "Its runs, timed or not, include those on the perfect crystal, and the semilocal search for the defect's structures."]}}